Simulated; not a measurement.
{"formula": "Na2(NH3)3BC3N3", "space_group": "Cmc2_1", "property": "refractive index and optical absorption", "method": {"name": "r²SCAN+rVV10 by independent particles, moved to HSE06's gap, without excitons, local fields, phonons or spin–orbit coupling", "program": "dft", "known_error": "In our tests on 54 crystals with direct gaps over 1.2 eV, it missed the refractive index measured below the gap by 3% on average, while Abbe numbers were about a quarter too high, and absorption near the edge was often only half the measured."}, "notes": ["Local fields, which are strong in a molecule or a molecular ion, would lower the index most along its bonds, and can halve the birefringence.", "The onsets share the error of HSE06's gap. In our tests on 150 semiconductors to which it gave 1 to 4 eV, HSE06 missed the measured gap by 0.3 eV on average, and was up to about 1 eV too narrow in ionic ones.", "The remaining notes are on the crystal's structure and ground state.", "The gap in r²SCAN+rVV10 is typically 20 to 30% too narrow, by our tests."], "values": {"refractive_index_at_long_wavelengths": 1.69, "electronic_permittivity": 2.85, "refractive_index_at_589_nm": 1.75, "refractive_index_at_589_nm_by_polarisation": {"along a": 1.84, "along b": 1.74, "along c": 1.66}, "birefringence_at_long_wavelengths": 0.148, "birefringence_at_589_nm": 0.182, "abbe_number": 14, "onset_of_direct_absorption_at_1_per_μm_eV": 3.53, "onset_above_band_gap_eV": 0.28, "onset_of_direct_absorption_at_10_per_μm_eV": 4.18, "direct_absorption_at_589_nm_per_μm": 0, "efficiency_of_an_ideal_solar_cell_0.5_μm_thick_by_direct_absorption_percent": 1.3}, "structure": {"cell": {"a": 7.863, "b": 10.366, "c": 11.376}, "sites": [["Na", "4a", 0, 0.0269, 0], ["Na", "4a", 0, 0.141, 0.2399], ["B", "4a", 0, 0.2832, 0.8386], ["C", "4a", 0, 0.1703, 0.756], ["C", "8b", 0.1623, 0.3484, 0.8742], ["N", "4a", 0, 0.085, 0.6882], ["N", "4a", 0, 0.373, 0.2126], ["N", "8b", 0.2127, 0.0979, 0.4028], ["N", "8b", 0.2577, 0.1444, 0.0835], ["H", "4a", 0, 0.3773, 0.1233], ["H", "8b", 0.1036, 0.4233, 0.2402], ["H", "8b", 0.163, 0.3612, 0.6543], ["H", "8b", 0.1942, 0.4195, 0.5242], ["H", "8b", 0.2193, 0.267, 0.5482]], "relaxed_in": "r²SCAN+rVV10", "starting_structure": "a calculated one from the Materials Cloud three-dimensional crystals database, as copied in the data set Massive Atomic Diversity"}, "ground_state": {"method": "r²SCAN+rVV10", "program": "dft", "energy_above_hull_meV_per_atom": 179, "magnetic_order": "none"}, "notes_on_the_results": {"notes": ["Every transition is moved up by 0.68 eV, which makes the least direct gap 3.25 eV, as in HSE06. That is also its band gap.", "The transition across r²SCAN+rVV10's least direct gap, at Γ, is weak: its Kane energy 2|p|²/m is 0.02 eV, as a mean over polarisations (0.00 along a, 0.00 along b and 0.06 along c). The first transition at that point whose mean Kane energy is 1 eV or more lies 1.08 eV higher.", "Some polarisation reaches 1 per μm at 3.41 eV, and at 3.74 eV all of them do, a spread of 0.33 eV. By axis, it is first reached at 3.74 eV along a, 3.41 eV along b and 3.59 eV along c.", "Up to 10 eV, the mean ε₂, smoothed, has peaks of 5.9 at 4.7 eV, 4.4 at 8.1 eV and 2.2 at 9.1 eV."]}, "run_times": {"this_property": ["HSE06 single point with band energies (42 atoms, 18 k-points, bands at 4 k-points): 46 s on 16 vCPUs (AMD EPYC).", "r²SCAN+rVV10 single point with independent-particle optics, 2 runs (42 atoms, 48 k-points): 24 s (1 k-point for the optics, 61 empty bands) and 3.6 min (108 empty bands) on 16 vCPUs (AMD EPYC).", "Together these used 77 vCPU-minutes."]}}